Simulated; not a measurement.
{"material": "amorphous Al₂Mg₂O₅ on Si₃Ge", "family": "amorphous insulators on silicon, germanium and other cubic channels", "design": {"channel": "Si3Ge", "host": "Mg", "guest": "Al", "share": 0.5, "nitrogen": 0}, "what": "band alignment of amorphous Al₂Mg₂O₅ and Si₃Ge(001), as the mean of 10 stacks", "method": "A stack is periodic, with two abrupt interfaces on Si₃Ge(001), and has no native oxide, interlayer, hydrogen or fixed charge. The insulator has just enough extra anions to take the electrons of the faces' cut bonds. The channel is an unstrained, ordered cell of eight atoms, and not a random alloy. The insulator was melted and quenched between the faces by the learned potential PET-MAD, with every mass set to 25 u, under restraints that keep the channel whole, its back bonds free of anions, the anions apart and the film unpolarised. Then r²SCAN relaxed it for up to about eight steps at one k-point, with the channel's inner planes held, and lined up the two sides by the potentials at their atoms. The insulator's edges are medians over 6 cells of the glass alone, which PET-MAD quenched and r²SCAN relaxed. They are from PBE0 with 1/ε∞ of exact exchange, in one snapshot of PET-MAD's zero-point and 300 K vibrations. The channel's edges are HSE06's at r²SCAN's lattice, with the valence edge raised as spin–orbit coupling raises r²SCAN's. The code is our DFT code, but for the channel's lattice and spin–orbit shift and the glass's ε∞, which are VASP's. The optical permittivity is from r²SCAN in VASP.", "check_against_measurements": {"summary": "This method failed its check, against internal photoemission from one group on 12 channels and photoemission from seven groups on silicon. Between channels, a change in the insulator's conduction edge over the channel's valence edge was 0.68 eV off (root mean square), where 0.5 was allowed and predicting no change gives 0.70. A change of insulator was 0.69 eV off for electrons, against 0.64, and 0.87 for holes, against 0.92. Without silica, both were about twice as far off as predicting no change. Against internal photoemission, the conduction edges of insulators other than silica lay 0.5 eV too low on silicon, on average, and 0.5 eV too high on germanium. Barriers for holes were 0.7 eV too high on average, and Al₂O₃'s and HfO₂'s on silicon 0.9 to 2.3 eV too high. Nine of the alloy channels weren't compared, SiGe among them. The channel's gap, which the barrier for electrons subtracts, is unchecked, as are the density, the permittivity and the bonds.", "properties": {}}, "caveats": ["The potential feels no long-range field, and it sets where the ions near the interface end up, and so the interface's dipole. Melting eight pairs again in r²SCAN moved their mean barriers by up to 0.7 eV, and the standard errors leave that out.", "A stack has a gap if r²SCAN gives it over 0.3 eV at its one k-point. The others are averaged in, and the mean is unsound if they are the majority.", "By our own rule, a cell is partly crystallised if its cations' strongest Bragg peak is over half a perfect crystal's. Glassy ones have 0.15 to 0.4 of it, and some lie between.", "The hybrid's gaps of these glasses can miss those of real films by about 2 eV either way. Silica's is 9.9 eV against a measured 8.9 (Afanas'ev and Stesmans, 2000)."], "against_photoemission": "This very pair wasn't compared. In the check's Al₂O₃ on Si, the insulator's conduction edge over the channel's valence edge is 1.37 eV below the median of 4 series of measurements (whose values span 0.6 eV), and the barrier for holes is 1.87 eV above the median of 6 series of measurements (whose values span 1.0 eV). In the check's Al₂Hf₂O₇ on Si, the insulator's conduction edge over the channel's valence edge is 0.76 eV below one group's measured value, and the barrier for holes is 1.77 eV above one group's measured value. In the check's AlLaO₃ on Si, the insulator's conduction edge over the channel's valence edge is within 0.1 eV of one group's measured value, and the barrier for holes is 0.36 eV above what follows from that group's gap of the insulator. In the check's MgO on Si, the insulator's conduction edge over the channel's valence edge is 0.80 eV below one group's measured value, and the barrier for holes is 0.31 eV above what follows from that group's gap of the insulator. This design may miss by another amount.", "percent_of_stacks_with_a_gap": 100.0, "channel_gap_ev": 0.915, "values": {"electron_barrier_ev": 1.688, "hole_barrier_ev": 3.988, "insulator_gap_ev": 6.592, "density_g_cm3": 2.834, "optical_permittivity": 2.681}, "standard_errors_of_sampling": {"electron_barrier_ev": 0.082, "hole_barrier_ev": 0.093, "insulator_gap_ev": 0.078, "density_g_cm3": 0.048, "optical_permittivity": 0.031}, "standard_deviation_between_stacks_ev": 0.226, "with_the_glass_edges_from": {"r2scan": {"electron_barrier_ev": 0.946, "hole_barrier_ev": 2.103}, "hse06": {"electron_barrier_ev": 1.147, "hole_barrier_ev": 2.956}, "dielectric_dependent_pbe0_at_rest": {"electron_barrier_ev": 1.841, "hole_barrier_ev": 4.222}}, "partly_crystallised_but_counted_with_the_rest": {"stacks": "0 of 10", "cells_of_the_glass": "0 of 6"}, "definitions": "The barrier for holes is the channel's valence edge less the insulator's, and that for electrons is the insulator's conduction edge less the channel's. By our own rule, the glass's valence edge passes over one filled level for every 20 anions, which in oxides usually puts it 0.2 to 0.7 eV under the highest, and with nitrogen can put it further. Its conduction edge passes over up to as many empty levels that are spread over fewer than ten atoms.", "run_times": ["r²SCAN and HSE06 on the channel's crystal in our DFT code (8 atoms): 120 s on 16 vCPUs (Intel Xeon).", "melt, quench and vibrations of the glass with PET-MAD, 6 runs (126 atoms): 1,269 to 2,663 s each on 4 vCPUs (AMD EPYC, Intel Xeon).", "r²SCAN relaxation of the glass in our DFT code, 6 runs (126 atoms): 90 to 244 s each on 16 vCPUs (AMD EPYC, Intel Xeon).", "levels of the glass in our DFT code, once with HSE06 and twice with dielectric-dependent PBE0, 6 runs (126 atoms): 185 to 324 s each on 16 vCPUs (AMD EPYC).", "melt and quench of the insulator on the channel with PET-MAD, 10 runs (248 atoms): 538 to 3,860 s each on 16 vCPUs (AMD EPYC, Intel Xeon).", "r²SCAN relaxation of the stack in our DFT code, 10 runs (248 atoms): 122 to 525 s each on 16 vCPUs (AMD EPYC, Intel Xeon)."]}